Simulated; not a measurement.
{"formula": "Y5Ni2Pt", "space_group": "I4/mcm", "property": "plasma frequency and Fermi velocity", "method": {"name": "r²SCAN", "program": "The DFT code and BoltzTraP2 26.3.1", "known_error": "In our tests on 28 metals, its plasma frequencies missed the measured ones by 13% in the median and were mostly too high, most of all in the magnets Fe and FeSn, at 1.7 and 2.6 times the measured."}, "notes": ["BoltzTraP2 interpolated the bands from 380 irreducible k-points. The sums over the Fermi surface are at 300 K, without spin–orbit coupling. The plasma frequency is Drude's, unscreened. All electrons are taken to have one mean free path λ, which isn't calculated. Correlations that make electrons heavier are left out.", "These are the figures of the magnetic order that is given, and can change much with that order."], "caution": "The crystal's structure or ground state is in some doubt; see the notes after the results.", "structure": {"cell": {"a": 7.074, "c": 14.796}, "sites": [["Y", "4c", 0, 0, 0], ["Y", "16l", 0.1745, 0.6745, 0.1447], ["Ni", "8h", 0.3827, 0.8827, 0], ["Pt", "4a", 0, 0, 0.25]], "relaxed_in": "r²SCAN", "starting_structure": "a calculated one from the Alexandria database"}, "values": {"plasma_frequency_eV": 1.77, "rms_fermi_velocity_1e5_m_per_s": 1.67, "resistivity_times_mean_free_path_1e-16_ohm_m2": 29.3, "lowest_plasma_frequency_eV": 1.65, "highest_plasma_frequency_eV": 2.01, "resistivity_times_mean_free_path_along_best_axis_1e-16_ohm_m2": 23.9, "resistivity_times_mean_free_path_along_worst_axis_1e-16_ohm_m2": 33.0, "spin_polarisation_of_current_percent": -16}, "ground_state": {"method": "r²SCAN", "program": "dft", "energy_above_hull_meV_per_atom": 34, "magnetic_order": "ferromagnetic", "kind_of_order_is_decided_in_this_method": false}, "notes_on_the_results": {"notes": ["The plasma frequency is 1.65 eV in the ab plane and 2.01 along c, with a root mean square of 1.77.", "The resistivity times λ is 33.0 × 10⁻¹⁶ Ω m² in the ab plane and 23.9 along c, with a harmonic mean of 29.3.", "The mean plasma frequency is 1.15 eV for the majority spin and 1.35 eV for the minority spin, which add in squares. In these sums the two spins have 0.58 and 0.41 states per eV and atom, with root-mean-square velocities of 1.42 and 1.98 × 10⁵ m/s. With one relaxation time, the current's spin polarisation is 16%, in favour of the minority spin.", "The remaining notes are on the crystal's structure and ground state.", "The magnetic order is undecided, since a rougher run with opposed spins, which are slight within the atomic spheres, ended near or below parallel spins and wasn't followed up. DFT often gives a metal weak moments that the real one lacks, so this one's may not be real."]}, "run_times": {"this_property": ["r²SCAN single point with band energies, 7 runs (16 atoms, 245 k-points, spin-polarised): from 34 s (bands at 27 k-points) to 2.7 min (bands at 380 k-points) on 16 vCPUs, summing to 12 min.", "BoltzTraP2, band interpolation and Boltzmann transport, 4 runs (16 atoms): from 4 s (20 bands, 27 irreducible k-points) to 7 s (20 bands, 148 irreducible k-points) on 4 vCPUs, summing to 22 s.", "Together these used 3.3 vCPU-hours."]}}